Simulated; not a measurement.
{"material": "amorphous La₆₆Si₁₉Zr₁₅ oxide", "nominal_atomic_percent": {"La": 24.72, "O": 62.55, "Si": 7.12, "Zr": 5.62}, "how_its_cells_were_made": "The learned potential PET-MAD-S 1.6 cooled 6 melts of about 98 atoms (starting temperature 3400 to 4100 K) at 80 to 230 K/ps, with its pressure corrected to DFT's, to 45% of their starting temperature, and then to 300 K in a few ps. VASP, in r²SCAN+rVV10 without spin, then relaxed each glass's atoms and volume at 0 K. Springs kept the hot anions from pairing. So fast a quench leaves more disorder than a real glass has, and the composition may really crystallise or unmix.", "cells": 6, "density": {"method": "The volume that VASP's r²SCAN+rVV10 gave after the learned potential's quench.", "known_error": "It was 4% from the measured density (root mean square) in 45 oxide glasses and dense films.", "g_per_cm3": 5.55}, "thermal_conductivity": {"method": "Calculated by the harmonic theory of Allen and Feldman, in r²SCAN+rVV10 without spin, by our plane-wave PAW DFT code. That relaxed each cell's atoms again at its volume, to 0.003 eV/Å, and found its force constants by perturbation theory, at 500 eV and Γ. They were interpolated to 4×4×4 wavevectors, with the long-ranged forces of the Born charges. A mode's diffusivity sums its couplings to the others by the heat flux, and we gave that sum's delta function a Gaussian's standard deviation of 0.88 to 0.96 meV, which is four spacings of the lower half of the modes. The modes have Bose–Einstein statistics, and the structure is frozen at every temperature. Anharmonicity, the long free paths of sound waves, any electrons' heat and a film's interfaces are left out.", "known_error": "It usually reads low, and it failed its check on films. For about 55 bulk oxide glasses at room temperature, it gave a median 0.8 of the measured value, and 0.65 to 1.1 for eight in ten. About a quarter of those were measured as diffusivities, which we multiplied by our own heat capacities. For 19 oxide and nitride films the median was 0.8 too, but that range was 0.5 to 1.6, and it predicted the changes between one laboratory's films no better than assuming none. In–Zn and In–Ga–Zn oxides read 0.45 to 0.75, and no oxide of Hf or Zr could be checked. Other temperatures are nearly unchecked, and the cold values can be much lower still, as Si₃N₄'s was at 100 K.", "numerical_tests": "In tests on three to fourteen oxide cells each, other k-points, a higher cutoff or HSE06 moved the value at 300 K by under 2%. Twice the atoms moved Al₂O₃'s by 2%, and SiO₂'s by −1 ± 8%. VASP's force constants, with our own sum, agreed within 3% in two cells.", "cautions": ["Some of these results are doubtful; see the notes after them."], "at_300_k_w_per_m_k": 0.682, "its_standard_error_over_the_cells": 0.006, "by_cell_at_300_k_w_per_m_k": {"1": 0.66, "2": 0.677, "3": 0.697, "4": 0.695, "5": 0.695, "6": 0.669}, "thermal_diffusivity_at_300_k_mm2_per_s": 0.324, "by_temperature_w_per_m_k": {"100 K": 0.384, "150 K": 0.507, "200 K": 0.59, "250 K": 0.645, "300 K": 0.682, "400 K": 0.727, "500 K": 0.752, "600 K": 0.767}, "notes_on_the_results": {"cautions": ["In cell 5, some interpolated modes away from Γ are imaginary, and are left out."]}}, "minimum_thermal_conductivity": {"method": "Cahill and Pohl's formula, for comparison, with the speeds of sound from Voigt's averages of VASP's r²SCAN+rVV10 elastic constants. For those a learned potential proposed how the ions follow a strain.", "known_error": "For about 75 oxides and nitrides, the value at 300 K was a median 1.0 times the measured one, and 0.7 to 1.6 for eight in ten. Such cells' Young's moduli average about a fifth under the measured ones, so the speeds are probably a tenth low.", "longitudinal_and_transverse_speeds_km_per_s": [4.62, 2.39], "at_300_k_w_per_m_k": 0.78, "at_high_temperature_w_per_m_k": 0.85}, "thermodynamics": {"method": "Our harmonic sums over the same r²SCAN+rVV10 modes of our DFT code, at constant volume.", "known_error": "They weren't checked against measurements. They leave out anharmonicity, expansion, the glass transition and the configurational entropy.", "heat_capacity_j_per_g_k": {"100 K": 0.182, "150 K": 0.258, "200 K": 0.313, "250 K": 0.351, "300 K": 0.379, "400 K": 0.415, "500 K": 0.436, "600 K": 0.449}, "vibrational_entropy_at_300_k_j_per_k_and_mole_of_atoms": 22.8, "zero_point_energy_mev_per_atom": 63.1}, "vibrations": {"method": "Our sums over the same harmonic r²SCAN+rVV10 modes and Allen–Feldman diffusivities of our DFT code, with the cells pooled. A participation ratio is 1 where all atoms share a mode's energy equally.", "known_error": "They weren't checked against measurements. In four cells of various glasses, VASP's wavenumbers agreed within about 5 cm⁻¹ (root mean square). So small a cell describes the lowest band poorly, and overstates a localised mode's participation ratio.", "columns": ["per cent of the modes", "their mean diffusivity in mm²/s", "per cent of the conductivity at 300 K", "their mean participation ratio at Γ", "per cent of the infrared intensity at Γ, by the Born charges of every cell"], "by_wavenumber_per_cm": {"0 to 100": [12.6, 0.525, 25.8, 0.23, 1.7], "100 to 200": [22.2, 0.342, 28.7, 0.35, 13.5], "200 to 300": [18.6, 0.254, 16.5, 0.39, 24.0], "300 to 400": [14.1, 0.286, 12.7, 0.31, 21.1], "400 to 500": [11.4, 0.3, 9.3, 0.32, 11.6], "500 to 600": [9.0, 0.276, 5.8, 0.32, 5.9], "600 to 700": [2.2, 0.098, 0.4, 0.09, 2.1], "700 to 800": [0.8, 0.061, 0.1, 0.05, 1.2], "800 to 900": [4.6, 0.049, 0.3, 0.06, 8.2], "900 to 1000": [4.1, 0.116, 0.4, 0.07, 9.8], "1000 to 1100": [0.5, 0.085, 0.0, 0.04, 1.0]}}, "dielectric_response": {"method": "Perturbation theory in r²SCAN+rVV10 by our DFT code, on a shifted 2×2×2 mesh, with the ions' part from the harmonic modes at Γ. One soft mode can dominate that part in a cell, so these are medians over every cell.", "known_error": "These weren't themselves checked against measurements. In 356 oxide cells both constants were a median 2% above those of a method in VASP, whose static constant erred by about 25% against measured oxides. That one was 1.6 to 1.8 times too high for five of nine films with much La or Zr, and only 0.4 to 0.6 of the four highest measured constants, those of Nb₂O₅, SrTa₂O₆, LaLuO₃ and a bismuth borate.", "electronic_dielectric_constant": 3.92, "static_dielectric_constant": 20.8, "mean_born_charges_e": {"La": 4.07, "O": -2.39, "Si": 3.13, "Zr": 4.77}}, "notes_on_the_results": {"remarks": ["1 of the 6 melts showed Bragg peaks at first, and ended amorphous only when cooled again, faster."]}, "run_times": ["r²SCAN+rVV10 relaxation, perturbation theory with a field and Allen–Feldman sums in our DFT code, 6 runs (96 to 104 atoms): 557 to 683 s each on 16 vCPUs (AMD EPYC)."]}